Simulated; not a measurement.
{"material": "Hf0.5Zr0.5O2 with Cd on 9.38% of the cation sites and compensating vacancies on 4.69% of the O sites, stress-free", "wanted": "its permittivity, stiffness and piezoelectric constants", "series": ["Hf0.5Zr0.5O2 with 3 X on cation sites and 3 anion vacancies, in a cell of 32 formula units, stress-free: the element X changes", "Hf0.5Zr0.5O2 with n Cd on cation sites and n anion vacancies, in a cell of 32 formula units, stress-free: the number n changes", "Fluorite oxides with 3 Cd on cation sites and 3 anion vacancies, in a cell of 32 formula units, stress-free: the host changes"], "method": "Plane-wave PAW DFT in our DFT code, at 0 K, in a neutral periodic cell of 32 formula units, Zr15Hf14Cd3O61, with a smooth cutoff centred at 570 eV (510 in HSE06). Structures were searched with the learned potential PET-MAD, and relaxed on the forces of r²SCAN+rVV10. The cations are in one fixed quasi-random arrangement. Vacancies and guest anions are on the lowest sites that a search of each stress-free phase found. The search for the tetragonal phase leans against forms in which Hf and Zr lose their eighth bond, so such a form can lie lower. The cell's edges are relaxed and its angles held, but for the monoclinic one. Values in r²SCAN, PBEsol, LDA and HSE06 are each relaxed again in that functional, on its own lattice. Gaps are between the last filled and the first empty level on four k-points that include Γ, after a search for lower electronic states. Optical permittivities and Born charges are by perturbation theory, on k-points that our DFT code refines. The ions' harmonic response, the stiffness and the Berry phases are by finite differences on the k-point (¼, ¼, ¼), and in HSE06 on those four points.", "definitions": "Permittivities are relative and at fixed strain, stiffnesses are at fixed field, and piezoelectric constants are the proper ones. All are those of one domain, with no part from moving walls, hopping defects or a change of phase. Axes 1, 2 and 3 are x, y and z, which lie along or near each cell's a, b and c. In the polar phase a is the long axis, and c points along the polarisation as counted from the fluorite structure. The tetragonal phase has a cell like the fluorite's, and its fourfold axis is that of its largest shift, which is usually a. d33f is along c, with the plane across it clamped. A mean is a third of the trace. The effective polar frequency is that at which one vibration with all the Born charges' strength would give the ions' part of the permittivity. The shifts are means along axis 3, for a field or a strain along it, and linearity is tested only there. Coordinations are Hoppe's effective ones.", "known_errors": ["Mean errors of r²SCAN+rVV10 against measurements at room temperature, with marks that were set beforehand: monoclinic and polar fluorites' static permittivity, 17% on 4 values (mark 25%); bulk yttria-stabilised zirconia's static permittivity, 21% on 4 values (mark 20%) and 44% on 1 change with doping, which misses; doped tetragonal and cubic films' static permittivity, 41% on 6 values (mark 25%), which misses; yttria-stabilised zirconia's optical permittivity, 9% on 1 value (mark 10%).", "For HfO2 and its alloys alone, the sizes were off by these amounts: static permittivity −31 to +145% (8 values).", "For ZrO2 and its alloys alone, the sizes were off by these amounts: static permittivity −11 to +27% (6 values); optical permittivity +9% (1 value).", "Laboratories differ by up to about half on these permittivities. Stiffnesses, piezoelectric constants, strained films and uncompensated vacancies weren't checked against measurements.", "Against denser k-meshes, in one or two doped cells, the semilocal permittivities, stiffnesses and e33 moved by 0.2% at most, and the shears' e by under 2%, but the one k-point splits tetragonal HfO2's two equal principal values by up to 6%.", "In 16 polar cells VASP, along our DFT code's patterns of shifts, differed on average by 2.9% in the ions' part of ε33, 3.7% in e33 and 0.6% in C33.", "In 3 doped hafnias, the standard deviation between two or three quasi-random arrangements was 0 to 2% in the monoclinic phase's mean static permittivity, 1 to 5% in the polar one's, 18 to 39% in the tetragonal one's and 7 to 43% in e33.", "In 5 doped zirconias, the standard deviation between two or three quasi-random arrangements was 0 to 1% in the monoclinic phase's mean static permittivity, 1 to 10% in the polar one's, 2 to 7% in the tetragonal one's and 3 to 32% in e33."], "doubts": ["Some of these results are doubtful; see the notes after them."], "phases": {"polar orthorhombic (Pca2₁)": {"mean_static_permittivity": {"r²SCAN+rVV10": 28.5, "r²SCAN": 31.0, "PBEsol": 30.9, "HSE06": 30.1}, "static_permittivity_11_22_33": {"r²SCAN+rVV10": [22.3, 28.9, 34.3], "r²SCAN": [23.4, 30.7, 38.8], "PBEsol": [23.7, 29.8, 39.2], "HSE06": [22.8, 28.0, 39.4]}, "mean_optical_permittivity": {"r²SCAN+rVV10": 4.8, "r²SCAN": 4.77, "PBEsol": 5.23, "HSE06": 4.45}, "e33_C_per_m2": {"r²SCAN+rVV10": -0.48, "r²SCAN": -0.74, "PBEsol": -0.34, "HSE06": -0.51}, "e31_C_per_m2": {"r²SCAN+rVV10": 0.25, "r²SCAN": 0.02, "PBEsol": 0.54, "HSE06": 0.06}, "e32_C_per_m2": {"r²SCAN+rVV10": -0.62, "r²SCAN": -0.95, "PBEsol": -0.55, "HSE06": -0.86}, "e15_C_per_m2": {"r²SCAN+rVV10": 0.47, "r²SCAN": 0.7, "PBEsol": 0.45, "HSE06": 0.54}, "e24_C_per_m2": {"r²SCAN+rVV10": 1.31, "r²SCAN": 1.33, "PBEsol": 1.21, "HSE06": 1.05}, "d33_pm_per_V": {"r²SCAN+rVV10": -1.4, "r²SCAN": -2.8, "PBEsol": -1.5, "HSE06": -1.6}, "d31_pm_per_V": {"r²SCAN+rVV10": 2.6, "r²SCAN": 3.0, "PBEsol": 4.2, "HSE06": 2.8}, "d32_pm_per_V": {"r²SCAN+rVV10": -2.3, "r²SCAN": -4.2, "PBEsol": -2.8, "HSE06": -4.0}, "d15_pm_per_V": {"r²SCAN+rVV10": 9.8, "r²SCAN": 23.3, "PBEsol": 10.0, "HSE06": 16.1}, "d24_pm_per_V": {"r²SCAN+rVV10": 24.5, "r²SCAN": 28.1, "PBEsol": 22.7, "HSE06": 18.0}, "d33f_pm_per_V": {"r²SCAN+rVV10": -1.52, "r²SCAN": -3.32, "PBEsol": -1.17, "HSE06": -1.94}, "C11_C22_C33_GPa": {"r²SCAN+rVV10": [315, 378, 380], "r²SCAN": [296, 369, 370], "PBEsol": [294, 365, 365], "HSE06": [290, 380, 382]}, "C23_C13_C12_GPa": {"r²SCAN+rVV10": [131, 115, 129], "r²SCAN": [123, 104, 120], "PBEsol": [128, 109, 123], "HSE06": [126, 100, 117]}, "C44_C55_C66_GPa": {"r²SCAN+rVV10": [57, 49, 70], "r²SCAN": [57, 34, 71], "PBEsol": [54, 48, 67], "HSE06": [61, 39, 68]}, "Hill_bulk_and_shear_moduli_GPa": {"r²SCAN+rVV10": [201, 77], "r²SCAN": [190, 70], "PBEsol": [192, 73], "HSE06": [191, 73]}, "gap_eV": {"r²SCAN+rVV10": 3.75, "r²SCAN": 3.8, "PBEsol": 3.31, "HSE06": 4.92}, "lattice_constants_A": {"r²SCAN+rVV10": [5.221, 5.084, 5.105], "r²SCAN": [5.241, 5.096, 5.118], "PBEsol": [5.213, 5.08, 5.101], "HSE06": [5.232, 5.091, 5.112]}, "no_value": {"LDA": "It distorted past our own limits for counting it as that phase, or changed its variant. It ended 0.28 Å rms from the pure polar phase, with 5 atoms over 0.7 Å from its sites, and 38% of the way to the tetragonal phase."}, "what_explains_them_in_r²SCAN+rVV10": {"volume_per_cation_site_A3": 33.88, "density_g_per_cm3": 7.935, "by_element": {"Cd": {"coordination": 5.9, "bond_A": 2.297, "bader_charge_e": 1.35, "mean_born_charge_e": 2.55, "shift_against_O_pm_per_MV_per_cm": 1.91, "shift_against_O_pm_per_percent_of_strain": -0.3}, "Hf": {"coordination": 6.5, "bond_A": 2.122, "bader_charge_e": 2.72, "mean_born_charge_e": 5.19, "shift_against_O_pm_per_MV_per_cm": 1.74, "shift_against_O_pm_per_percent_of_strain": -0.35}, "Zr": {"coordination": 6.4, "bond_A": 2.135, "bader_charge_e": 2.68, "mean_born_charge_e": 5.31, "shift_against_O_pm_per_MV_per_cm": 1.9, "shift_against_O_pm_per_percent_of_strain": -0.61}, "O": {"coordination": 3.3, "bond_A": 2.137, "bader_charge_e": -1.35, "mean_born_charge_e": -2.62}}, "largest_shear_stress_that_the_held_shape_leaves_GPa": 0.7, "anions'_mean_polar_shift_A": 0.182, "vacancies'_and_guest_anions'_sites": [{"what": "anion vacancy", "bonded_sites": ["Cd", "Hf", "Zr"], "nearest_dopant_A": 2.2, "nearest_vacancy_A": 5.1}, {"what": "anion vacancy", "bonded_sites": ["Cd", "Hf", "Zr"], "nearest_dopant_A": 2.0, "nearest_vacancy_A": 5.1}, {"what": "anion vacancy", "bonded_sites": ["Cd", "Hf", "Zr", "Zr"], "nearest_dopant_A": 2.2, "nearest_vacancy_A": 5.3}], "effective_polar_frequency_per_cm": 261, "ions'_part_of_the_permittivity_33": {"linear": 29.4, "between fields of ±1 MV/cm": 38.7}, "with_the_ions_clamped": {"e33_C_per_m2": 0.43, "C33_GPa": 432}, "ions'_part_of_e33_C_per_m2": {"linear": -0.92, "between strains of ±0.5%": -0.93}}}, "tetragonal (P4₂/nmc)": {"mean_static_permittivity": {"r²SCAN+rVV10": 36.2, "r²SCAN": 35.9, "PBEsol": 31.0, "LDA": 32.9, "HSE06": 30.3}, "static_permittivity's_principal_values": {"r²SCAN+rVV10": [24.2, 32.0, 52.6], "r²SCAN": [25.3, 33.2, 49.1], "PBEsol": [25.6, 31.7, 35.6], "LDA": [24.3, 31.3, 43.1], "HSE06": [24.1, 30.6, 36.3]}, "mean_optical_permittivity": {"r²SCAN+rVV10": 4.84, "r²SCAN": 4.82, "PBEsol": 5.28, "LDA": 5.28, "HSE06": 4.5}, "gap_eV": {"r²SCAN+rVV10": 3.81, "r²SCAN": 3.79, "PBEsol": 3.24, "LDA": 3.34, "HSE06": 4.87}, "lattice_constants_A": {"r²SCAN+rVV10": [5.099, 5.109, 5.128], "r²SCAN": [5.112, 5.122, 5.143], "PBEsol": [5.092, 5.104, 5.12], "LDA": [5.048, 5.059, 5.075], "HSE06": [5.104, 5.114, 5.134]}, "share_of_Hf_and_Zr_with_eight_bonds_of_those_that_vacancies_allow": {"r²SCAN+rVV10": 0.55, "r²SCAN": 0.44, "PBEsol": 0.44, "LDA": 0.61, "HSE06": 0.5}, "no_value": {"r²SCAN+rVV10": "It's unstable against some strain, so nothing that rests on its stiffness is given."}, "what_explains_them_in_r²SCAN+rVV10": {"volume_per_cation_site_A3": 33.4, "density_g_per_cm3": 8.049, "by_element": {"Cd": {"coordination": 6.3, "bond_A": 2.322, "bader_charge_e": 1.35, "mean_born_charge_e": 2.57, "shift_against_O_pm_per_MV_per_cm": 1.5}, "Hf": {"coordination": 6.7, "bond_A": 2.135, "bader_charge_e": 2.73, "mean_born_charge_e": 5.2, "shift_against_O_pm_per_MV_per_cm": 1.26}, "Zr": {"coordination": 6.7, "bond_A": 2.147, "bader_charge_e": 2.69, "mean_born_charge_e": 5.32, "shift_against_O_pm_per_MV_per_cm": 1.29}, "O": {"coordination": 3.5, "bond_A": 2.153, "bader_charge_e": -1.35, "mean_born_charge_e": -2.63}}, "largest_shear_stress_that_the_held_shape_leaves_GPa": 1.1, "anions'_mean_tetragonal_shift_along_a_b_c_A": [0.07, 0.06, 0.16], "vacancies'_and_guest_anions'_sites": [{"what": "anion vacancy", "bonded_sites": ["Cd", "Zr", "Zr", "Zr"], "nearest_dopant_A": 2.1, "nearest_vacancy_A": 3.3}, {"what": "anion vacancy", "bonded_sites": ["Cd", "Cd", "Hf", "Hf"], "nearest_dopant_A": 2.1, "nearest_vacancy_A": 3.3}, {"what": "anion vacancy", "bonded_sites": ["Cd", "Hf", "Hf", "Zr"], "nearest_dopant_A": 2.1, "nearest_vacancy_A": 3.3}], "effective_polar_frequency_per_cm": 226, "ions'_part_of_the_permittivity_33": {"linear": 26.2, "between fields of ±1 MV/cm": 30.3}}}, "monoclinic (P2₁/c)": {"mean_static_permittivity": {"r²SCAN+rVV10": 18.7, "r²SCAN": 19.1, "PBEsol": 19.7, "LDA": 18.6, "HSE06": 18.7}, "static_permittivity's_principal_values": {"r²SCAN+rVV10": [16.4, 19.2, 20.4], "r²SCAN": [16.8, 19.7, 20.9], "PBEsol": [17.2, 20.3, 21.6], "LDA": [16.3, 19.1, 20.4], "HSE06": [16.6, 19.0, 20.4]}, "mean_optical_permittivity": {"r²SCAN+rVV10": 4.64, "r²SCAN": 4.61, "PBEsol": 5.04, "LDA": 5.05, "HSE06": 4.31}, "Hill_bulk_and_shear_moduli_GPa": {"r²SCAN+rVV10": [195, 83]}, "gap_eV": {"r²SCAN+rVV10": 3.53, "r²SCAN": 3.58, "PBEsol": 3.08, "LDA": 3.04, "HSE06": 4.68}, "lattice_constants_A": {"r²SCAN+rVV10": [5.304, 5.151, 5.169], "r²SCAN": [5.322, 5.165, 5.18], "PBEsol": [5.299, 5.146, 5.168], "LDA": [5.251, 5.104, 5.129], "HSE06": [5.317, 5.166, 5.17]}, "what_explains_them_in_r²SCAN+rVV10": {"angles_deg": [90.0, 90.0, 98.4], "volume_per_cation_site_A3": 34.93, "density_g_per_cm3": 7.697, "by_element": {"Cd": {"coordination": 5.6, "bond_A": 2.265, "bader_charge_e": 1.33, "mean_born_charge_e": 2.48, "shift_against_O_pm_per_MV_per_cm": 0.79}, "Hf": {"coordination": 6.5, "bond_A": 2.119, "bader_charge_e": 2.71, "mean_born_charge_e": 5.1, "shift_against_O_pm_per_MV_per_cm": 0.55}, "Zr": {"coordination": 6.4, "bond_A": 2.13, "bader_charge_e": 2.68, "mean_born_charge_e": 5.2, "shift_against_O_pm_per_MV_per_cm": 0.58}, "O": {"coordination": 3.4, "bond_A": 2.133, "bader_charge_e": -1.35, "mean_born_charge_e": -2.57}}, "largest_shear_stress_that_the_held_shape_leaves_GPa": 0.3, "vacancies'_and_guest_anions'_sites": [{"what": "anion vacancy", "bonded_sites": ["Cd", "Hf", "Zr"], "nearest_dopant_A": 2.1, "nearest_vacancy_A": 2.8}, {"what": "anion vacancy", "bonded_sites": ["Cd", "Hf", "Zr"], "nearest_dopant_A": 2.0, "nearest_vacancy_A": 4.8}, {"what": "anion vacancy", "bonded_sites": ["Cd", "Hf", "Zr"], "nearest_dopant_A": 2.0, "nearest_vacancy_A": 2.8}], "effective_polar_frequency_per_cm": 331, "ions'_part_of_the_permittivity_33": {"linear": 14.4, "between fields of ±1 MV/cm": 14.4}}}}, "changes": {"from": "Hf0.5Zr0.5O2, stress-free", "the polar phase's mean static permittivity": {"r²SCAN+rVV10": 5.6, "r²SCAN": 7.4, "PBEsol": 6.7, "HSE06": 7.4, "methods_agree_on_the_sign": "yes"}, "the polar phase's e33, in C/m²": {"r²SCAN+rVV10": 1.04, "r²SCAN": 0.63, "PBEsol": 1.1, "HSE06": 0.84, "methods_agree_on_the_sign": "yes"}, "the polar phase's d33 with its plane clamped, in pm/V": {"r²SCAN+rVV10": 2.36, "r²SCAN": 0.16, "PBEsol": 2.65, "HSE06": 1.38, "methods_agree_on_the_sign": "yes"}, "the tetragonal phase's mean static permittivity": {"r²SCAN+rVV10": -24.0, "r²SCAN": -41.4, "PBEsol": -32.4, "LDA": -13.3, "HSE06": -32.6, "methods_agree_on_the_sign": "yes"}, "the monoclinic phase's mean static permittivity": {"r²SCAN+rVV10": 0.2, "r²SCAN": 0.3, "PBEsol": 0.3, "LDA": 0.1, "HSE06": 0.6, "methods_agree_on_the_sign": "too close to tell"}}, "r²SCAN+rVV10_structure_of_the_polar_phase": {"cell_A": [[10.443, 0.0, 0.0], [0.0, 10.168, 0.0], [0.0, 0.0, 10.21]], "fractional_positions": {"Cd": "0.9870 0.9983 0.0023; 0.7543 0.4963 0.7330; 0.4978 0.4958 0.4997", "Hf": "0.9884 0.9874 0.5155; 0.0193 0.7645 0.2509; 0.9898 0.4999 0.4906; 0.0237 0.2708 0.7381; 0.7363 0.7512 0.5028; 0.7632 0.2390 0.5117; 0.4866 0.7476 0.7326; 0.5106 0.7564 0.2486; 0.4855 0.4897 0.0116; 0.5199 0.2593 0.7504; 0.2625 0.9888 0.2514; 0.2339 0.7573 0.9992; 0.2356 0.7577 0.5037; 0.2307 0.2590 0.0047", "Zr": "0.0141 0.7532 0.7541; 0.9903 0.4967 0.9944; 0.0050 0.2516 0.2466; 0.7373 0.9812 0.7438; 0.7625 0.9962 0.2640; 0.7418 0.7736 0.0128; 0.7710 0.5089 0.2383; 0.7410 0.2591 0.0083; 0.4853 0.9894 0.9927; 0.4888 0.9959 0.5012; 0.5000 0.2397 0.2397; 0.2569 0.9987 0.7506; 0.2756 0.4884 0.7557; 0.2650 0.4909 0.2523; 0.2401 0.2582 0.4981", "O": "0.8527 0.8767 0.8752; 0.8779 0.8554 0.6290; 0.8676 0.8647 0.3847; 0.8742 0.8554 0.1420; 0.9156 0.5994 0.8300; 0.8360 0.5986 0.5535; 0.9361 0.5974 0.3137; 0.8192 0.5979 0.0641; 0.8844 0.3093 0.8753; 0.9043 0.3571 0.6062; 0.8377 0.3699 0.3699; 0.8891 0.3731 0.1210; 0.8561 0.1064 0.6388; 0.9084 0.1157 0.3769; 0.8293 0.1218 0.1243; 0.6043 0.8474 0.8703; 0.6232 0.8769 0.6195; 0.6149 0.8886 0.3726; 0.6354 0.9037 0.1233; 0.6067 0.6377 0.6257; 0.6722 0.6496 0.3383; 0.5804 0.6534 0.0809; 0.6164 0.3847 0.8854; 0.6418 0.3606 0.6057; 0.6298 0.3882 0.1525; 0.6825 0.1273 0.8616; 0.6017 0.1214 0.6119; 0.6593 0.1645 0.3524; 0.5701 0.1525 0.0792; 0.3542 0.8616 0.8696; 0.3793 0.8684 0.6188; 0.3632 0.8486 0.3706; 0.3899 0.8553 0.1179; 0.4408 0.5918 0.8437; 0.3397 0.6227 0.6078; 0.4310 0.5903 0.3132; 0.3198 0.5930 0.0766; 0.3689 0.3541 0.8809; 0.3859 0.3494 0.6350; 0.3715 0.3492 0.3706; 0.3801 0.3555 0.1238; 0.4283 0.0949 0.8244; 0.3325 0.0997 0.5754; 0.4264 0.0812 0.3267; 0.3250 0.0957 0.0810; 0.1120 0.8857 0.8715; 0.1339 0.8898 0.6261; 0.1136 0.8962 0.3798; 0.1446 0.8812 0.1330; 0.1769 0.6487 0.8332; 0.0777 0.6546 0.5809; 0.1789 0.6514 0.3376; 0.0676 0.6590 0.0777; 0.1214 0.3955 0.8697; 0.1435 0.3969 0.6216; 0.1094 0.3846 0.3705; 0.1356 0.3968 0.1217; 0.1621 0.1511 0.8378; 0.0898 0.1468 0.5876; 0.1749 0.1501 0.3282; 0.0765 0.1625 0.0888"}}, "notes_on_the_results": {"doubts": ["In every method the polar cell lies 35 to 37% of the way from the pure phase to the tetragonal phase, so its piezoelectric constants can be far from an undistorted one's.", "Of two searches for the stress-free polar phase, before any neutral vacancy was added, the less distorted cell was kept, which lay 34% of the way to another phase or variant. The other, at 39%, was 5 meV per formula unit lower in r²SCAN+rVV10.", "The polar phase's ions don't respond linearly to fields of ±1 MV/cm in r²SCAN+rVV10, so its linear values may hold only for much smaller ones.", "The methods disagree widely on the polar phase's e33, in C/m²: from -0.74 to -0.34.", "In every method the tetragonal cell has distorted with the cell's own period, and only 44 to 61% of the Hf and Zr that could have eight bonds keep them. That can halve its permittivity.", "In r²SCAN+rVV10 the tetragonal cell would deform if it were wholly free, so its permittivity is only that of a held cell. The other methods weren't tested for that."]}, "run_times": ["one phase's search with PET-MAD, and its r²SCAN+rVV10 relaxations in our DFT code, 6 runs (93 atoms): 709 to 7,618 s each on 8 vCPUs (AMD EPYC).", "r²SCAN+rVV10 relaxations and responses to fields and strains, for 3 phases, in our DFT code (93 atoms): 3,894 s on 16 vCPUs (AMD EPYC).", "the phases relaxed again in r²SCAN, in our DFT code, with steps from PET-MAD (93 atoms): 202 s on 8 vCPUs (AMD EPYC).", "r²SCAN relaxations and responses to fields and strains, for 3 phases, in our DFT code (93 atoms): 2,204 s on 16 vCPUs (AMD EPYC).", "the phases relaxed again in PBEsol, in our DFT code, with steps from PET-MAD (93 atoms): 163 s on 8 vCPUs (AMD EPYC).", "PBEsol relaxations and responses to fields and strains, for 3 phases, in our DFT code (93 atoms): 1,516 s on 16 vCPUs (AMD EPYC).", "the phases relaxed again in LDA, in our DFT code, with steps from PET-MAD (93 atoms): 192 s on 8 vCPUs (AMD EPYC).", "LDA relaxations and responses to fields and strains, for 2 phases, in our DFT code (93 atoms): 930 s on 16 vCPUs (AMD EPYC).", "HSE06 relaxations and responses to fields and strains, for 3 phases, in our DFT code (93 atoms): 458 s on one H200."]}